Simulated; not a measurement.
{"formula": "La2RuOsP2O2", "space_group": "P-4m2", "property": "Bader charges", "method": {"name": "r²SCAN, with Bader's analysis of the density", "program": "our DFT code", "known_error": "In our tests on over 100 crystals, our DFT code's and VASP's mean charges of an element differed by 0.01 e in the median, and by about 0.3 e at most, in perchlorates, where our DFT code's match a calculation with all the electrons."}, "notes": ["A Bader charge is not an oxidation state: in a salt it's usually smaller, and in an alloy it also counts how the atoms share the space.", "Our own script averages the atoms' charges, and gives any maximum of the density on a bond between two like atoms of a non-metal or metalloid to those atoms.", "Electrons between the atoms, as in an electride, count as an atom's unless the density has a maximum there.", "The values leave out spin–orbit coupling."], "structure": {"cell": {"a": 4.05, "c": 8.517}, "sites": [["La", "2g", 0, 0.5, 0.3555], ["Ru", "1a", 0, 0, 0], ["Os", "1b", 0.5, 0.5, 0], ["P", "2g", 0, 0.5, 0.864], ["O", "1c", 0.5, 0.5, 0.5], ["O", "1d", 0, 0, 0.5]], "relaxed_in": "r²SCAN", "starting_structure": "a calculated one from the Open Quantum Materials Database"}, "values": {"mean_charges_e": {"La": 2.02, "Ru": -0.1, "Os": -0.26, "P": -0.49, "O": -1.35}, "mean_basin_volumes_Å3": {"La": 19.3, "Ru": 16.9, "Os": 19.1, "P": 19.2, "O": 13.3}}, "ground_state": {"method": "r²SCAN", "program": "our DFT code", "energy_above_hull_meV_per_atom": 0, "magnetic_order": "none"}, "run_times": {"this_property": ["Our DFT code, r²SCAN single point with Bader charges (8 atoms, 576 k-points): 54 s on 4 vCPUs (Intel Xeon)."]}}